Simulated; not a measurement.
{"material": "Ga0.75Sc0.25N with Lu on 2.08% of the cation sites, stress-free", "wanted": "its permittivity, stiffness and piezoelectric constants", "series": ["Wurtzites with 1 Lu on cation sites, in a cell of 48 formula units, stress-free: the host changes", "Ga0.75Sc0.25N with 1 X on cation sites, in a cell of 48 formula units, stress-free: the element X changes", "Ga0.75Sc0.25N with n Lu on cation sites, in a cell of 48 formula units, stress-free: the number n changes"], "method": "Plane-wave PAW DFT in our DFT code, at 0 K, in a neutral periodic cell of 48 formula units, Ga35Sc12LuN48, with a smooth cutoff centred at 570 eV (510 in HSE06). Structures were searched with the learned potential PET-MAD, and relaxed on the forces of r²SCAN+rVV10. The cations are in one fixed quasi-random arrangement. The cell's a and c are relaxed, and it keeps its hexagonal shape. Values in r²SCAN, PBEsol, LDA and HSE06 are each relaxed again in that functional, on its own lattice. Gaps are between the last filled and the first empty level on four k-points that include Γ, after a search for lower electronic states. Optical permittivities and Born charges are by perturbation theory, on k-points that our DFT code refines. The ions' harmonic response, the stiffness and the Berry phases are by finite differences on a shifted 2×2×2 k-mesh, and in HSE06 on those four points.", "definitions": "Permittivities are relative and at fixed strain, stiffnesses are at fixed field, and piezoelectric constants are the proper ones. All are those of one domain, with no part from moving walls, hopping defects or a change of phase. Axis 3 is c, from a cation to the anion that it bonds along c, and the tensors are averaged about it. d33f = e33/C33 and e31f = e31 − e33·C13/C33 are a clamped film's, kt² = e33²/(e33² + ε₀·ε33·C33), and the sound speed is the longitudinal one at open circuit. The effective polar frequency is that at which one vibration with all the Born charges' strength would give the ions' part of the permittivity. The shifts are means along axis 3, for a field or a strain along it, and linearity is tested only there. Coordinations are Hoppe's effective ones.", "known_errors": ["Mean errors of r²SCAN+rVV10 against measurements at room temperature, with marks that were set beforehand: undoped wurtzites' stiffness, 5% on 15 values (mark 10%); undoped wurtzites' piezoelectric constants, 17% on 6 values (mark 20%); undoped wurtzites' static permittivity, 8% on 5 values (mark 15%); d33 in wurtzite alloys other than AlScN, 57% on 4 values (mark 30%), which misses; their gain in d33, 37% on 6 changes with doping (mark 50%); wurtzites' optical permittivity, 12% on 11 values (mark 10%) and 37% on 5 changes with doping (mark 50%), which misses.", "For GaN alone, the sizes were off by these amounts: static permittivity +0 to +1% (2 values); stiffness −2 to +5% (5 values); optical permittivity +1% (1 value).", "Most alloys' measured values are films' or resonators', and laboratories differ by up to about half, so that error may not all be the method's. Strained films, GaN's piezoelectric constants and hosts other than AlN, GaN and ZnO weren't checked against measurements.", "Against denser k-meshes, in three alloys, the semilocal permittivities, stiffnesses and e33 moved by 0.2% at most, and the shears' e by under 2%.", "In 8 polar cells VASP, along our DFT code's patterns of shifts, differed on average by 12.6% in the ions' part of ε33, 1.2% in e33 and 0.3% in C33.", "In 12 nitride alloys, the standard deviation between two or three quasi-random arrangements was 0 to 8% in e33, 1 to 12% in d33f and 0 to 5% in ε33."], "phases": {"wurtzite": {"static_permittivity_33": {"r²SCAN+rVV10": 12.67, "r²SCAN": 12.73, "PBEsol": 13.39, "LDA": 13.01, "HSE06": 12.28}, "static_permittivity_11": {"r²SCAN+rVV10": 10.45, "r²SCAN": 10.53, "PBEsol": 11.05, "LDA": 10.73, "HSE06": 10.12}, "optical_permittivity_33": {"r²SCAN+rVV10": 5.85, "r²SCAN": 5.84, "PBEsol": 6.37, "LDA": 6.26, "HSE06": 5.46}, "optical_permittivity_11": {"r²SCAN+rVV10": 5.71, "r²SCAN": 5.69, "PBEsol": 6.19, "LDA": 6.09, "HSE06": 5.33}, "e33_C_per_m2": {"r²SCAN+rVV10": 1.57, "r²SCAN": 1.48, "PBEsol": 1.54, "LDA": 1.64, "HSE06": 1.51}, "e31_C_per_m2": {"r²SCAN+rVV10": -0.53, "r²SCAN": -0.49, "PBEsol": -0.51, "LDA": -0.55, "HSE06": -0.5}, "e15_C_per_m2": {"r²SCAN+rVV10": -0.28, "r²SCAN": -0.25, "PBEsol": -0.27, "LDA": -0.29, "HSE06": -0.26}, "d33_pm_per_V": {"r²SCAN+rVV10": 9.7, "r²SCAN": 8.9, "PBEsol": 10.0, "LDA": 10.4, "HSE06": 8.9}, "d31_pm_per_V": {"r²SCAN+rVV10": -3.9, "r²SCAN": -3.6, "PBEsol": -4.0, "LDA": -4.2, "HSE06": -3.5}, "d15_pm_per_V": {"r²SCAN+rVV10": -3.6, "r²SCAN": -3.2, "PBEsol": -3.7, "LDA": -3.8, "HSE06": -3.2}, "d33f_pm_per_V": {"r²SCAN+rVV10": 6.05, "r²SCAN": 5.69, "PBEsol": 6.22, "LDA": 6.32, "HSE06": 5.72}, "e31f_C_per_m2": {"r²SCAN+rVV10": -1.26, "r²SCAN": -1.16, "PBEsol": -1.23, "LDA": -1.34, "HSE06": -1.17}, "thickness_coupling_kt2_percent": {"r²SCAN+rVV10": 7.8, "r²SCAN": 7.0, "PBEsol": 7.5, "LDA": 8.2, "HSE06": 7.3}, "C33_GPa": {"r²SCAN+rVV10": 260, "r²SCAN": 261, "PBEsol": 247, "LDA": 259, "HSE06": 264}, "C11_GPa": {"r²SCAN+rVV10": 296, "r²SCAN": 294, "PBEsol": 281, "LDA": 298, "HSE06": 301}, "C12_GPa": {"r²SCAN+rVV10": 141, "r²SCAN": 137, "PBEsol": 134, "LDA": 145, "HSE06": 137}, "C13_GPa": {"r²SCAN+rVV10": 121, "r²SCAN": 117, "PBEsol": 116, "LDA": 126, "HSE06": 118}, "C44_GPa": {"r²SCAN+rVV10": 79, "r²SCAN": 80, "PBEsol": 74, "LDA": 77, "HSE06": 83}, "sound_speed_along_c_km_per_s": {"r²SCAN+rVV10": 7.18, "r²SCAN": 7.18, "PBEsol": 6.98, "LDA": 7.09, "HSE06": 7.23}, "gap_eV": {"r²SCAN+rVV10": 2.82, "r²SCAN": 2.82, "PBEsol": 2.38, "LDA": 2.58, "HSE06": 3.6}, "lattice_constants_A": {"r²SCAN+rVV10": [3.277, 5.2], "r²SCAN": [3.284, 5.214], "PBEsol": [3.279, 5.204], "LDA": [3.249, 5.155], "HSE06": [3.284, 5.209]}, "what_explains_them_in_r²SCAN+rVV10": {"c_over_a": 1.586, "mean_u": 0.3841, "least_and_most_buckling_of_a_column_A": [0.47, 0.66], "volume_per_cation_site_A3": 24.18, "density_g_per_cm3": 5.475, "by_element": {"Ga": {"coordination": 4.0, "bond_A": 1.957, "bader_charge_e": 1.65, "born_charge_11_33_e": [2.7, 2.79], "shift_against_N_pm_per_MV_per_cm": 0.26, "shift_against_N_pm_per_percent_of_strain": 0.83}, "Sc": {"coordination": 4.0, "bond_A": 2.076, "bader_charge_e": 1.89, "born_charge_11_33_e": [3.02, 3.31], "shift_against_N_pm_per_MV_per_cm": 0.42, "shift_against_N_pm_per_percent_of_strain": 2.31}, "Lu": {"coordination": 4.0, "bond_A": 2.144, "bader_charge_e": 1.93, "born_charge_11_33_e": [2.84, 3.1], "shift_against_N_pm_per_MV_per_cm": 0.35, "shift_against_N_pm_per_percent_of_strain": 2.29}, "N": {"coordination": 3.9, "bond_A": 1.983, "bader_charge_e": -1.71, "born_charge_11_33_e": [-2.78, -2.93]}}, "largest_shear_stress_that_the_held_shape_leaves_GPa": 0.3, "effective_polar_frequency_11_33_per_cm": [541, 475], "ions'_part_of_the_permittivity_33": {"linear": 6.82, "between fields of ±1 MV/cm": 6.82}, "with_the_ions_clamped": {"e33_C_per_m2": -0.88, "C33_GPa": 377}, "ions'_part_of_e33_C_per_m2": {"linear": 2.45, "between strains of ±0.5%": 2.45}}}}, "changes": {"from": "GaN with Sc on 25% of the cation sites, stress-free", "the wurtzite phase's static permittivity along c": {"r²SCAN+rVV10": 0.17, "r²SCAN": 0.16, "PBEsol": 0.18, "LDA": 0.19, "HSE06": 0.15, "methods_agree_on_the_sign": "yes"}, "the wurtzite phase's e33, in C/m²": {"r²SCAN+rVV10": 0.05, "r²SCAN": 0.05, "PBEsol": 0.06, "LDA": 0.06, "HSE06": 0.06, "methods_agree_on_the_sign": "yes"}, "the wurtzite phase's d33 with its plane clamped, in pm/V": {"r²SCAN+rVV10": 0.41, "r²SCAN": 0.39, "PBEsol": 0.44, "LDA": 0.45, "HSE06": 0.39, "methods_agree_on_the_sign": "yes"}, "the wurtzite phase's thickness coupling kt², in %": {"r²SCAN+rVV10": 0.6, "r²SCAN": 0.6, "PBEsol": 0.7, "LDA": 0.7, "HSE06": 0.6, "methods_agree_on_the_sign": "yes"}, "the wurtzite phase's C33, in GPa": {"r²SCAN+rVV10": -9, "r²SCAN": -9, "PBEsol": -9, "LDA": -10, "HSE06": -9, "methods_agree_on_the_sign": "yes"}}, "r²SCAN+rVV10_structure_of_the_wurtzite_phase": {"cell_A": [[9.832, 0.0, 0.0], [0.0, 11.353, 0.0], [0.0, 0.0, 10.399]], "fractional_positions": {"Ga": "0.9988 0.0041 0.0004; 0.1637 0.2503 0.0012; 0.9995 0.1637 0.2510; 0.1632 0.4081 0.2490; 0.9947 0.0008 0.5013; 0.1564 0.2522 0.5017; 0.9957 0.1686 0.7517; 0.1615 0.4152 0.7526; 0.9988 0.4939 0.9969; 0.1611 0.9210 0.2540; 0.9957 0.4971 0.5077; 0.1595 0.7524 0.5107; 0.9925 0.6642 0.7514; 0.1610 0.9218 0.7484; 0.3324 0.1727 0.2599; 0.5022 0.4122 0.2549; 0.5076 0.2494 0.5015; 0.3331 0.4971 0.0052; 0.5016 0.7486 0.9963; 0.5057 0.9208 0.2546; 0.5089 0.7511 0.5037; 0.5028 0.9147 0.7472; 0.8349 0.2478 0.0001; 0.6672 0.1632 0.2560; 0.6724 0.9985 0.5038; 0.8340 0.2492 0.5035; 0.6736 0.1648 0.7488; 0.8355 0.4158 0.7530; 0.6662 0.5018 0.9985; 0.8337 0.7509 0.9976; 0.8330 0.9226 0.2525; 0.6752 0.5014 0.5042; 0.8335 0.7509 0.5060; 0.6744 0.6699 0.7526; 0.8387 0.9168 0.7496", "Sc": "0.1624 0.7528 0.9844; 0.3306 0.0013 0.0078; 0.5024 0.2537 0.0014; 0.3331 0.9964 0.4844; 0.3293 0.1644 0.7397; 0.5047 0.4181 0.7430; 0.3347 0.6731 0.2456; 0.3287 0.4965 0.4883; 0.3353 0.6663 0.7419; 0.6716 0.9959 0.9948; 0.8317 0.4085 0.2467; 0.6646 0.6709 0.2453", "Lu": "0.0017 0.6683 0.2492", "N": "0.9993 0.0021 0.1900; 0.1655 0.2447 0.1912; 0.9968 0.1645 0.4397; 0.1499 0.4116 0.4361; 0.9978 0.0051 0.6889; 0.1519 0.2545 0.6884; 0.9990 0.1689 0.9406; 0.1670 0.4154 0.9417; 0.0063 0.4889 0.1823; 0.1721 0.7657 0.1820; 0.9986 0.6638 0.4578; 0.1500 0.9116 0.4413; 0.9988 0.4993 0.6961; 0.1540 0.7550 0.7019; 0.9876 0.6570 0.9410; 0.1585 0.9281 0.9346; 0.3333 0.0049 0.2163; 0.5013 0.2470 0.2033; 0.3312 0.1801 0.4503; 0.5144 0.4141 0.4454; 0.3332 0.9875 0.6862; 0.5114 0.2432 0.6893; 0.3271 0.1717 0.9403; 0.5000 0.4260 0.9420; 0.3322 0.4894 0.1993; 0.4998 0.7641 0.1834; 0.3324 0.6788 0.4520; 0.5159 0.9120 0.4413; 0.3227 0.4927 0.6856; 0.5146 0.7520 0.6901; 0.3402 0.6599 0.9454; 0.4970 0.9095 0.9344; 0.6668 0.0027 0.1959; 0.8324 0.2355 0.1878; 0.6705 0.1637 0.4445; 0.8343 0.4144 0.4477; 0.6712 0.9988 0.6938; 0.8339 0.2511 0.6913; 0.6753 0.1689 0.9352; 0.8311 0.4135 0.9432; 0.6582 0.4964 0.1858; 0.8292 0.7646 0.1836; 0.6712 0.6653 0.4460; 0.8341 0.9155 0.4419; 0.6809 0.5076 0.6919; 0.8350 0.7534 0.6933; 0.6690 0.6677 0.9426; 0.8466 0.9119 0.9358"}}, "run_times": ["one phase's search with PET-MAD, and its r²SCAN+rVV10 relaxations in our DFT code, 2 runs (96 atoms): 145 to 156 s each on 8 vCPUs (AMD EPYC).", "r²SCAN+rVV10 relaxations and responses to fields and strains, for 1 phase, in our DFT code (96 atoms): 167 s on one H200.", "the phases relaxed again in r²SCAN, in our DFT code, with steps from PET-MAD (96 atoms): 66 s on 8 vCPUs (AMD EPYC).", "r²SCAN relaxations and responses to fields and strains, for 1 phase, in our DFT code (96 atoms): 107 s on one H200.", "the phases relaxed again in PBEsol, in our DFT code, with steps from PET-MAD (96 atoms): 46 s on 8 vCPUs (AMD EPYC).", "PBEsol relaxations and responses to fields and strains, for 1 phase, in our DFT code (96 atoms): 91 s on one H200.", "the phases relaxed again in LDA, in our DFT code, with steps from PET-MAD (96 atoms): 45 s on 8 vCPUs (AMD EPYC).", "LDA relaxations and responses to fields and strains, for 1 phase, in our DFT code (96 atoms): 65 s on one H200.", "HSE06 relaxations and responses to fields and strains, for 1 phase, in our DFT code (96 atoms): 222 s on one H200."]}